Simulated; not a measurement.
{"formula": "SrV2O5", "space_group": "Pmmn", "property": "phonon spectrum", "method": {"name": "harmonic phonons by finite displacements in r²SCAN+U", "program": "The DFT code for the forces and phonopy 4.13 for the interpolation, with our own scripts for the force constants and sums", "known_error": "In our tests of r²SCAN on magnetic insulators, mostly with a U, the highest optical frequency at Γ, without any longitudinal shift, was typically 1% from the measured one and at worst 35% (17 crystals), and the entropy, which lacks the spins' part, up to 22% too low (4)."}, "notes": ["The force constants are from frozen waves at 8 distinct wavevectors, on a superlattice that is at least 7 Å across.", "The LO–TO splitting is from Born charges and ε∞ found by perturbation theory with PBEsol+U, on the crystal as relaxed in PBEsol+U, with a U of 2.4 eV on V, so the longitudinal modes and the highest frequency are less sure than the rest.", "The optical frequencies at Γ are without the shift of the longitudinal modes.", "On a superlattice under 10 Å across the displacements may be off by 5% or more, since it has few of the long waves on which they rest.", "The sums over the modes are given whether or not the crystal survives to each temperature, and leave out anharmonicity, thermal expansion and the spins' part.", "An instability between the calculated wavevectors could be missed, as could a weak one to a uniform strain.", "The Debye temperature is that of a Debye spectrum with the same mean frequency, and can lie far from the usual one, which rests on the sound waves.", "The dispersion's lines are in the reciprocal axes of the conventional cell, and run from Γ up to the wave that doubles the primitive cell. A point with * is interpolated, which is least sure for the lowest branches, and can make a real mode imaginary. At ζ = 0 the longitudinal modes have their shift for that direction. On a superlattice under 10 Å across, a low mode with * can be off by half or more, as one was in our test of HfVGe.", "Wavevectors q are in the reciprocal axes of the conventional cell.", "The remaining notes are on the crystal's structure and ground state.", "r²SCAN+U can choose the wrong magnetic order, or give one to a crystal that really has none.", "A U can give moments to a compound with one d electron that really has none, as it does the metal SrVO₃, and VO₂, whose ions really pair."], "structure": {"origin_choice": 2, "cell": {"a": 3.706, "b": 11.216, "c": 5.135}, "sites": [["Sr", "2a", 0.25, 0.25, 0.1325], ["V", "4e", 0.25, 0.5954, 0.3932], ["O", "2b", 0.25, 0.75, 0.5469], ["O", "4e", 0.25, 0.0738, 0.4841], ["O", "4e", 0.25, 0.617, 0.0757]], "relaxed_in": "r²SCAN+U (U = 1 eV on V)", "starting_structure": "a calculated one from the Open Quantum Materials Database"}, "values": {"has_imaginary_modes": false, "highest_frequency_cm-1": 1006, "optical_frequencies_at_gamma_cm-1": [82, 104, 110, 120, 130, 151, 164, 168, 183, 190, 208, 211, 222, 237, 256, 260, 271, 282, 289, 302, 313, 330, 330, 356, 357, 370, 377, 410, 413, 480, 507, 510, 514, 539, 544, 549, 598, 601, 658, 659, 725, 888, 921, 927, 946], "highest_longitudinal_frequency_at_gamma_cm-1": 1004, "frequencies_at_zone_boundary_cm-1": {"q = (0, 0, 1/2)": [32, 100, 101, 101, 106, 117, 123, 124, 125, 141, 148, 150, 184, 204, 208, 217, 240, 257, 272, 274, 280, 284, 301, 314, 324, 324, 348, 371, 376, 384, 405, 419, 494, 494, 510, 514, 538, 541, 552, 598, 601, 633, 660, 660, 922, 950, 973, 1006], "q = (0, 1/2, 0)": [46, 46, 66, 66, 82, 82, 148, 148, 155, 155, 170, 170, 195, 195, 215, 215, 254, 254, 263, 263, 280, 280, 318, 318, 320, 320, 374, 374, 384, 384, 391, 391, 495, 495, 512, 512, 547, 547, 600, 600, 645, 645, 732, 732, 911, 911, 939, 939], "q = (0, 1/2, 1/2)": [69, 69, 112, 112, 114, 114, 128, 128, 129, 129, 143, 143, 196, 196, 206, 206, 249, 249, 272, 272, 276, 276, 313, 313, 321, 321, 374, 374, 381, 381, 397, 397, 491, 491, 512, 512, 547, 547, 595, 595, 599, 599, 662, 662, 935, 935, 990, 990], "q = (1/2, 0, 0)": [90, 90, 120, 120, 139, 139, 163, 163, 181, 181, 197, 197, 219, 219, 260, 260, 266, 266, 285, 285, 286, 286, 329, 329, 333, 333, 388, 388, 410, 410, 411, 411, 466, 466, 489, 489, 552, 552, 562, 562, 678, 678, 715, 715, 895, 895, 906, 906], "q = (1/2, 1/2, 0)": [93, 93, 121, 121, 141, 141, 166, 166, 173, 173, 196, 196, 215, 215, 255, 255, 269, 269, 275, 275, 319, 319, 328, 328, 348, 348, 354, 354, 404, 404, 414, 414, 463, 463, 516, 516, 522, 522, 575, 575, 678, 678, 716, 716, 895, 895, 906, 906], "q = (1/2, 1/2, 1/2)": [101, 101, 106, 106, 129, 129, 166, 166, 181, 181, 181, 181, 205, 205, 245, 245, 255, 255, 263, 263, 322, 322, 337, 337, 359, 359, 373, 373, 398, 398, 407, 407, 456, 456, 510, 510, 520, 520, 571, 571, 665, 665, 700, 700, 911, 911, 926, 926], "q = (1/2, 0, 1/2)": [102, 102, 104, 104, 133, 133, 158, 158, 182, 182, 189, 189, 205, 205, 240, 240, 261, 261, 279, 279, 283, 283, 337, 337, 367, 367, 387, 387, 400, 400, 406, 406, 458, 458, 489, 489, 543, 543, 561, 561, 665, 665, 700, 700, 911, 911, 926, 926]}, "dispersion_cm-1": {"(ζ, 0, 0)": {"ζ = 0": [0, 0, 0, 82, 104, 110, 120, 130, 151, 164, 174, 183, 190, 208, 211, 222, 237, 256, 261, 271, 282, 289, 302, 313, 330, 330, 356, 357, 377, 387, 410, 413, 480, 507, 510, 539, 544, 549, 598, 601, 658, 659, 683, 725, 888, 921, 927, 946], "ζ = 1/4*": [76, 81, 90, 101, 121, 125, 137, 155, 158, 178, 182, 206, 209, 224, 239, 245, 252, 257, 263, 275, 296, 301, 304, 316, 343, 349, 366, 367, 381, 396, 405, 406, 473, 474, 490, 525, 547, 562, 565, 574, 678, 683, 690, 726, 888, 909, 913, 929], "ζ = 1/2": [90, 90, 120, 120, 139, 139, 163, 163, 181, 181, 197, 197, 219, 219, 260, 260, 266, 266, 285, 285, 286, 286, 329, 329, 333, 333, 388, 388, 410, 410, 411, 411, 466, 466, 489, 489, 552, 552, 562, 562, 678, 678, 715, 715, 895, 895, 906, 906]}, "(0, ζ, 0)": {"ζ = 0": [0, 0, 0, 82, 104, 110, 120, 130, 163, 164, 168, 183, 190, 208, 211, 222, 245, 256, 260, 271, 282, 289, 302, 313, 330, 330, 356, 357, 370, 377, 413, 413, 480, 507, 510, 514, 544, 549, 598, 601, 630, 659, 725, 725, 904, 921, 927, 946], "ζ = 1/4*": [23, 34, 44, 71, 93, 100, 131, 141, 160, 164, 164, 179, 191, 204, 210, 220, 247, 259, 261, 268, 276, 286, 307, 315, 327, 327, 364, 370, 371, 376, 402, 408, 485, 504, 511, 513, 545, 548, 599, 601, 635, 655, 728, 729, 906, 916, 932, 944], "ζ = 1/2": [46, 46, 66, 66, 82, 82, 148, 148, 155, 155, 170, 170, 195, 195, 215, 215, 254, 254, 263, 263, 280, 280, 318, 318, 320, 320, 374, 374, 384, 384, 391, 391, 495, 495, 512, 512, 547, 547, 600, 600, 645, 645, 732, 732, 911, 911, 939, 939]}, "(0, 0, ζ)": {"ζ = 0": [0, 0, 0, 82, 104, 110, 120, 130, 151, 168, 183, 189, 190, 208, 222, 225, 237, 256, 260, 271, 282, 289, 302, 313, 330, 330, 357, 359, 370, 377, 410, 413, 480, 510, 514, 535, 539, 544, 549, 598, 601, 658, 660, 725, 888, 927, 946, 1004], "ζ = 1/4*": [48, 57, 57, 70, 85, 114, 135, 136, 139, 153, 168, 171, 195, 206, 215, 218, 239, 256, 267, 272, 281, 287, 301, 314, 327, 327, 351, 370, 371, 376, 408, 417, 485, 510, 514, 517, 538, 543, 551, 598, 601, 644, 658, 688, 910, 939, 961, 1005], "ζ = 1/2": [32, 100, 101, 101, 106, 117, 123, 124, 125, 141, 148, 150, 184, 204, 208, 217, 240, 257, 272, 274, 280, 284, 301, 314, 324, 324, 348, 371, 376, 384, 405, 419, 494, 494, 510, 514, 538, 541, 552, 598, 601, 633, 660, 660, 922, 950, 973, 1006]}}, "density_of_states": {"bin_width_cm-1": 100, "percent_of_modes": [6, 20, 18, 19, 9, 11, 6, 2, 1, 7, 0]}, "mean_frequency_cm-1": 382, "mean_frequency_by_element_cm-1": {"Sr": 141, "V": 365, "O": 438}, "debye_temperature_of_the_mean_frequency_K": 733, "widest_gap_cm-1": 156, "branch_groups": [{"branches": 32, "range_cm-1": [0, 419], "kinetic_energy_percent": {"O": 54, "V": 28, "Sr": 19}}, {"branches": 12, "range_cm-1": [456, 732], "kinetic_energy_percent": {"O": 82, "V": 18}}, {"branches": 4, "range_cm-1": [888, 1006], "kinetic_energy_percent": {"O": 75, "V": 25}}], "zero_point_energy_meV_per_atom": 71.1, "vibrational_free_energy_meV_per_atom": {"50 K": 71, "100 K": 70, "200 K": 61, "298 K": 45, "600 K": -38, "1000 K": -204}, "vibrational_entropy_J_per_K_mol_atoms": {"50 K": 1.1, "100 K": 4.5, "200 K": 12.1, "298 K": 18.8, "600 K": 33.4, "1000 K": 45.5}, "isochoric_heat_capacity_J_per_K_mol_atoms": {"50 K": 2.6, "100 K": 7.5, "200 K": 14.7, "298 K": 18.5, "600 K": 22.8, "1000 K": 24.1}, "isochoric_specific_heat_at_298_K_J_per_g_K": 0.551, "mean_on_site_force_constant_N_per_m": {"Sr": 123, "V": 555, "O": 231}, "rms_displacement_along_one_axis_at_298_K_Å": {"Sr": 0.088, "V": 0.072, "O": 0.094}, "rms_displacement_along_one_axis_at_0_K_Å": {"Sr": 0.041, "V": 0.038, "O": 0.058}, "rms_displacement_by_axis_at_298_K_Å": {"Sr": {"a": 0.07, "b": 0.098, "c": 0.095}, "V": {"a": 0.061, "b": 0.064, "c": 0.09}, "O": {"a": 0.087, "b": 0.088, "c": 0.106}}}, "ground_state": {"method": "r²SCAN+U", "program": "dft", "energy_above_hull_meV_per_atom": 0, "magnetic_order": "antiferromagnetic"}, "notes_on_the_results": {"notes": ["The zone's boundary is listed only where a wave doubles the cell. The softest mode there has 43% of its kinetic energy on Sr, 32% on V and 25% on O. Sr moves furthest.", "The forces are those of its calculated antiferromagnetic order at 0 K."]}, "run_times": {"this_property": ["r²SCAN+U single point, 67 runs (spin-polarised): from 11 s (16 atoms, 96 k-points) to 2.0 min (32 atoms, 48 k-points) on 16 vCPUs, summing to 55 min.", "PBEsol+U single point, 4 runs (16 atoms, spin-polarised): from 8 s to 11 s (both of those: 36 k-points) on 4 vCPUs (AMD EPYC), summing to 36 s.", "PBEsol+U single point (16 atoms, 210 k-points, spin-polarised): 14 s on 16 vCPUs (AMD EPYC).", "PBEsol+U search for the lowest filling of the orbitals, 2 runs (16 atoms, 18 k-points, spin-polarised, light settings): 9 to 11 s each on 4 vCPUs (AMD EPYC).", "PBEsol+U relaxation (16 atoms, 36 k-points, spin-polarised, 6 steps): 10 s on 16 vCPUs (AMD EPYC).", "PBEsol+U single point with band energies, 3 runs (16 atoms, 210 k-points, spin-polarised): from 15 s (bands at 64 k-points) to 27 s (bands at 30 k-points) on 16 vCPUs (AMD EPYC), summing to 65 s.", "PBEsol+U DFPT permittivity and Born charges with their ground state (16 atoms, 72 k-points, 144-point k-mesh for the field's response in a reduced basis, spin-polarised): 97 s on one H100 GPU.", "phonopy, phonon spectrum and thermal properties from given force constants (16 atoms): 7 s on 4 vCPUs (Intel Xeon).", "phonopy, phonon density of states from given force constants (16 atoms): 4 s on 4 vCPUs (Intel Xeon).", "phonopy, phonon dispersion from given force constants (16 atoms): 2 s on 4 vCPUs (Intel Xeon).", "Together these used 15 vCPU-hours and 97 s of an H100."]}}